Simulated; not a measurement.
{"pair": "Ca–Fe", "atomic_numbers": [20, 26], "series": ["Short-range repulsion between Ca and another atom", "Short-range repulsion between Fe and another atom"], "about": "The energy of two neutral atoms as they're pushed together, over that of the separate atoms in the same method. It sets how an ion scatters and slows in plasma etching, sputtering and implantation. Each value is that of the lowest electronic state found with the nuclei at rest. A real collision can be too fast to stay in that state, and can eject electrons, and in a solid the neighbours change the last few eV.", "method": "All-electron calculations in PySCF, spin-unrestricted, with scalar relativity (spin-free X2C), Gaussian nuclei, density fitting and no spin–orbit coupling. The basis is Dyall's uncontracted all-electron triple-zeta one, to which we added even-tempered diffuse functions, and d and f functions in its gaps. It has no counterpoise correction. Of the functionals, r²SCAN is the main one, and only ωB97M-V has a term for dispersion.", "search": "At each distance r²SCAN searched the spins and the numbers of filled σ, π, δ and φ orbitals, in the like double-zeta basis, with real orbitals and the symmetry C2v. It moved one electron at a time, tried the neighbouring distances' configurations and orbitals, and tried opposite spins on the two atoms. The other methods ranked up to twelve of its configurations within 2 eV of its lowest, in that basis. Its own lowest few and each of theirs were then run in the triple-zeta basis, where each method gives its lowest. They all start from r²SCAN's orbitals, so they can miss a state that it puts higher or lacks, as where Hartree–Fock would part the two spins further, or slide into another of the same symmetry. No solution's stability was tested, so one may be a saddle point, and too high. For each free atom, up to eight within 2 eV were run in every method. A d-block atom was also run from every high-spin filling of its s and d orbitals, and of their hybrids. Under about 100 eV, Hartree–Fock then made a like search of its own for the pair, and gives the lower of its two results. MP2 and CCSD(T) weren't run on that search's states.", "correlated_methods": "CCSD(T) is unrestricted MP2 in the triple-zeta basis, plus the difference between CCSD(T) and MP2 in the double-zeta one, without its highest empty orbitals. For the pair it's the lowest over the configurations that are lowest in r²SCAN, ωB97M-V or MP2. A run with an amplitude over 0.6 has broken down, and isn't counted, for the pair or for an atom. CCSD(T) also needs the same Hartree–Fock determinant in both bases. So under 100 eV it isn't given where a jump in the difference between their MP2 correlation energies suggests otherwise, as at about 0.2% of points. MP2 and CCSD(T) correlate the outer 34 of the 46 electrons, and are given only at distances where a gap still lies between those and the rest. In MP2 tests of four heavy pairs that freeze shallow shells, that raised the repulsion by up to 4% at 20 to 110 eV, and by up to 16% at a few eV.", "formulas": "ZBL, Kr–C and Molière aren't calculations of this pair. They're the general screened Coulomb formulas that simulators of sputtering and implantation use, with the last two on Firsov's screening length, as in SDTrimSP's manual (Mutzke et al., report IPP 2019-02).", "numerical_checks": "A sample of 89 pairs was searched again, about twice as widely. Atoms with open d shells are the hardest to search, and there is one such atom in 39 of those pairs, and two in 14. Of the sample's 1845 distances, the second search was over 0.05 eV lower at 5 (at worst by 0.08 eV, for Mg–La at 2.2 Å, or 4% of its energy of 2.11 eV), and the first at 4 (at worst by 0.12 eV, for Br–Zr at 2 Å, or 7.1% of its energy of -1.67 eV). At 24 test geometries of 12 pairs, a much finer grid, exact integrals on the same density, and dropping fewer nearly dependent functions each moved r²SCAN's repulsion by at most 0.004 eV, and at most 0.7%.", "lab_check": "This sort of pair hasn't been checked against measurements, which we have only for pairs of noble gases. Pairs of noble gases missed our check against 26 curves of 14 pairs, which were fitted to the scattering of fast beams between 1954 and 1974, and mostly come from one review (Leonas, Sov. Phys. Usp. 15, 266 (1973)). At the middles of those curves, from 0.4 to 78 eV, r²SCAN's closest approach is off by a mean 5.4% (the mark was 5%, the signed mean is +3.7% and the worst 13%), CCSD(T)'s by 5.4% and the ZBL formula's by 9.7%. In its changes between pairs, of a mean 0.61 Å, r²SCAN is off by 21% (the mark was a third), with the right sign in 219 of the 222 over 0.1 Å.", "doubts": ["Some of these results are doubtful; see the notes after them."], "free_atoms_in_r²SCAN": {"Ca": {"spin": 0, "highest_filled_level_eV": -3.83}, "Fe": {"spin": 4, "highest_filled_level_eV": -4.53}}, "energies_eV": [{"distance_Å": 0.2, "r²SCAN": 9802.8, "LDA": 9783.8, "PBE0": 9799.9, "ωB97M-V": 9805.2, "Hartree–Fock": 9813.9, "MP2": 9807.2, "CCSD(T)": 9808.3, "ZBL": 9599.6, "Kr–C": 9709.1, "Molière": 9401.9}, {"distance_Å": 0.25, "r²SCAN": 6094.6, "LDA": 6078.7, "PBE0": 6092.3, "ωB97M-V": 6096.6, "Hartree–Fock": 6104.5, "MP2": 6097.9, "CCSD(T)": 6098.9, "ZBL": 5953.9, "Kr–C": 6097.4, "Molière": 6012.8}, {"distance_Å": 0.3, "r²SCAN": 3928.3, "LDA": 3914.7, "PBE0": 3926.5, "ωB97M-V": 3930.2, "Hartree–Fock": 3936.9, "MP2": 3930.1, "CCSD(T)": 3931.6, "ZBL": 3906.1, "Kr–C": 4050.9, "Molière": 4104.4}, {"distance_Å": 0.35, "r²SCAN": 2627.6, "LDA": 2616.2, "PBE0": 2626.2, "ωB97M-V": 2629.5, "Hartree–Fock": 2634.2, "MP2": 2628.9, "CCSD(T)": 2630.1, "ZBL": 2671.5, "Kr–C": 2800.3, "Molière": 2933.2}, {"distance_Å": 0.4, "r²SCAN": 1831.2, "LDA": 1821.5, "PBE0": 1830.3, "ωB97M-V": 1833.3, "Hartree–Fock": 1837.3, "MP2": 1832.5, "CCSD(T)": 1833.7, "ZBL": 1887.5, "Kr–C": 1994.7, "Molière": 2166.5}, {"distance_Å": 0.45, "r²SCAN": 1327.5, "LDA": 1319.2, "PBE0": 1327.0, "ωB97M-V": 1329.7, "Hartree–Fock": 1333.5, "MP2": 1328.9, "CCSD(T)": 1330.1, "ZBL": 1369.0, "Kr–C": 1455.2, "Molière": 1639.5}, {"distance_Å": 0.5, "r²SCAN": 990.4, "LDA": 983.5, "PBE0": 990.5, "ωB97M-V": 992.6, "Hartree–Fock": 997.2, "MP2": 991.9, "CCSD(T)": 993.4, "ZBL": 1014.6, "Kr–C": 1082.7, "Molière": 1263.4}, {"distance_Å": 0.6, "r²SCAN": 529.8, "LDA": 524.0, "PBE0": 530.0, "ωB97M-V": 531.6, "Hartree–Fock": 537.7, "MP2": 529.6, "CCSD(T)": 532.0, "ZBL": 586.5, "Kr–C": 628.5, "Molière": 779.6}, {"distance_Å": 0.7, "r²SCAN": 285.3, "LDA": 280.5, "PBE0": 285.9, "ωB97M-V": 287.2, "Hartree–Fock": 293.9, "MP2": 284.7, "CCSD(T)": 287.5, "ZBL": 357.1, "Kr–C": 383.6, "Molière": 498.2}, {"distance_Å": 0.8, "r²SCAN": 161.8, "LDA": 157.6, "PBE0": 162.6, "ωB97M-V": 163.8, "Hartree–Fock": 171.5, "MP2": 160.5, "CCSD(T)": 164.0, "ZBL": 226.0, "Kr–C": 243.3, "Molière": 325.9}, {"distance_Å": 0.9, "r²SCAN": 95.97, "LDA": 92.16, "PBE0": 96.9, "ωB97M-V": 97.94, "Hartree–Fock": 106.3, "MP2": 94.33, "CCSD(T)": 98.3, "ZBL": 147.3, "Kr–C": 158.9, "Molière": 216.9}, {"distance_Å": 1.0, "r²SCAN": 58.53, "LDA": 54.99, "PBE0": 59.6, "ωB97M-V": 60.53, "Hartree–Fock": 69.6, "MP2": 56.27, "CCSD(T)": 60.97, "ZBL": 98.35, "Kr–C": 106.3, "Molière": 146.2}, {"distance_Å": 1.1, "r²SCAN": 35.85, "LDA": 32.45, "PBE0": 37.02, "ωB97M-V": 37.86, "Hartree–Fock": 47.5, "MP2": 32.74, "CCSD(T)": 38.29, "ZBL": 67.0, "Kr–C": 72.38, "Molière": 99.56}, {"distance_Å": 1.2, "r²SCAN": 21.62, "LDA": 18.35, "PBE0": 22.88, "ωB97M-V": 23.65, "Hartree–Fock": 32.52, "MP2": 17.73, "CCSD(T)": 23.99, "ZBL": 46.46, "Kr–C": 49.99, "Molière": 68.38}, {"distance_Å": 1.3, "r²SCAN": 12.8, "LDA": 9.664, "PBE0": 14.14, "ωB97M-V": 14.84, "Hartree–Fock": 23.03, "MP2": 8.673, "CCSD(T)": 15.1, "ZBL": 32.72, "Kr–C": 34.93, "Molière": 47.29}, {"distance_Å": 1.4, "r²SCAN": 7.323, "LDA": 4.568, "PBE0": 8.623, "ωB97M-V": 9.38, "Hartree–Fock": 17.05, "MP2": 4.495, "CCSD(T)": 9.759, "ZBL": 23.38, "Kr–C": 24.62, "Molière": 32.9}, {"distance_Å": 1.5, "r²SCAN": 3.912, "LDA": 1.752, "PBE0": 5.264, "ωB97M-V": 5.979, "Hartree–Fock": 12.96, "MP2": 3.261, "CCSD(T)": 6.347, "ZBL": 16.92, "Kr–C": 17.49, "Molière": 23.01}, {"distance_Å": 1.6, "r²SCAN": 2.016, "LDA": -0.006, "PBE0": 3.38, "ωB97M-V": 4.065, "Hartree–Fock": 9.886, "MP2": 2.844, "CCSD(T)": 4.335, "ZBL": 12.4, "Kr–C": 12.5, "Molière": 16.16}, {"distance_Å": 1.8, "r²SCAN": 0.449, "LDA": -1.207, "PBE0": 1.711, "ωB97M-V": 2.326, "Hartree–Fock": 6.331, "MP2": 2.444, "CCSD(T)": 2.554, "ZBL": 6.885, "Kr–C": 6.474, "Molière": 8.065}, {"distance_Å": 2.0, "r²SCAN": -0.076, "LDA": -1.628, "PBE0": 1.046, "ωB97M-V": 1.555, "Hartree–Fock": 4.309, "MP2": 0.567, "CCSD(T)": 1.756, "ZBL": 3.972, "Kr–C": 3.404, "Molière": 4.075}, {"distance_Å": 2.2, "r²SCAN": -0.514, "LDA": -1.653, "PBE0": 0.208, "ωB97M-V": 0.692, "Hartree–Fock": 2.847, "MP2": 0.043, "CCSD(T)": 0.945, "ZBL": 2.365, "Kr–C": 1.81, "Molière": 2.08}], "closest_approach": {"about": "The turning point of a head-on collision with that energy in the centre-of-mass frame, by interpolating each method's energies.", "values": [{"energy_eV": 1, "distance_Å": {"r²SCAN": 1.702, "LDA": 1.535, "PBE0": 2.011, "ωB97M-V": 2.122, "MP2": 1.938, "CCSD(T)": 2.184, "ZBL": 2.555, "Kr–C": 2.391, "Molière": 2.421}, "formulas'_errors_in_%_of_r²SCAN's_distance": {"ZBL": 50.2, "Kr–C": 40.5, "Molière": 42.2}, "of_the_methods_but_Hartree–Fock": {"spread_in_%_of_r²SCAN's_distance": 38.2, "against_ZBL": "all stop the atoms closer together"}}, {"energy_eV": 3, "distance_Å": {"r²SCAN": 1.54, "LDA": 1.449, "PBE0": 1.631, "ωB97M-V": 1.7, "Hartree–Fock": 2.175, "MP2": 1.553, "CCSD(T)": 1.731, "ZBL": 2.107, "Kr–C": 2.04, "Molière": 2.091}, "formulas'_errors_in_%_of_r²SCAN's_distance": {"ZBL": 36.8, "Kr–C": 32.4, "Molière": 35.7}, "of_the_methods_but_Hartree–Fock": {"spread_in_%_of_r²SCAN's_distance": 18.3, "against_ZBL": "all stop the atoms closer together"}}, {"energy_eV": 10, "distance_Å": {"r²SCAN": 1.345, "LDA": 1.295, "PBE0": 1.37, "ωB97M-V": 1.386, "Hartree–Fock": 1.595, "MP2": 1.28, "CCSD(T)": 1.394, "ZBL": 1.672, "Kr–C": 1.667, "Molière": 1.738}, "formulas'_errors_in_%_of_r²SCAN's_distance": {"ZBL": 24.3, "Kr–C": 23.9, "Molière": 29.2}, "of_the_methods_but_Hartree–Fock": {"spread_in_%_of_r²SCAN's_distance": 8.5, "against_ZBL": "all stop the atoms closer together"}}, {"energy_eV": 30, "distance_Å": {"r²SCAN": 1.136, "LDA": 1.114, "PBE0": 1.144, "ωB97M-V": 1.149, "Hartree–Fock": 1.222, "MP2": 1.115, "CCSD(T)": 1.152, "ZBL": 1.325, "Kr–C": 1.343, "Molière": 1.426}, "formulas'_errors_in_%_of_r²SCAN's_distance": {"ZBL": 16.7, "Kr–C": 18.3, "Molière": 25.5}, "of_the_methods_but_Hartree–Fock": {"spread_in_%_of_r²SCAN's_distance": 3.3, "against_ZBL": "all stop the atoms closer together"}}, {"energy_eV": 100, "distance_Å": {"r²SCAN": 0.892, "LDA": 0.884, "PBE0": 0.894, "ωB97M-V": 0.896, "Hartree–Fock": 0.914, "MP2": 0.889, "CCSD(T)": 0.897, "ZBL": 0.996, "Kr–C": 1.016, "Molière": 1.099}, "formulas'_errors_in_%_of_r²SCAN's_distance": {"ZBL": 11.6, "Kr–C": 13.9, "Molière": 23.2}, "of_the_methods_but_Hartree–Fock": {"spread_in_%_of_r²SCAN's_distance": 1.4, "against_ZBL": "all stop the atoms closer together"}}, {"energy_eV": 300, "distance_Å": {"r²SCAN": 0.692, "LDA": 0.689, "PBE0": 0.692, "ωB97M-V": 0.693, "Hartree–Fock": 0.696, "MP2": 0.691, "CCSD(T)": 0.693, "ZBL": 0.737, "Kr–C": 0.753, "Molière": 0.82}, "formulas'_errors_in_%_of_r²SCAN's_distance": {"ZBL": 6.6, "Kr–C": 8.9, "Molière": 18.6}, "of_the_methods_but_Hartree–Fock": {"spread_in_%_of_r²SCAN's_distance": 0.6, "against_ZBL": "all stop the atoms closer together"}}, {"energy_eV": 1000, "distance_Å": {"r²SCAN": 0.4984, "LDA": 0.4973, "PBE0": 0.4984, "ωB97M-V": 0.4988, "Hartree–Fock": 0.4995, "MP2": 0.4987, "CCSD(T)": 0.4989, "ZBL": 0.503, "Kr–C": 0.514, "Molière": 0.547}, "formulas'_errors_in_%_of_r²SCAN's_distance": {"ZBL": 0.8, "Kr–C": 3.1, "Molière": 9.8}, "of_the_methods_but_Hartree–Fock": {"spread_in_%_of_r²SCAN's_distance": 0.3, "against_ZBL": "all stop the atoms closer together"}}, {"energy_eV": 3000, "distance_Å": {"r²SCAN": 0.3329, "LDA": 0.3324, "PBE0": 0.3329, "ωB97M-V": 0.333, "Hartree–Fock": 0.3332, "MP2": 0.333, "CCSD(T)": 0.3331, "ZBL": 0.3342, "Kr–C": 0.3403, "Molière": 0.3465}, "formulas'_errors_in_%_of_r²SCAN's_distance": {"ZBL": 0.4, "Kr–C": 2.2, "Molière": 4.1}, "of_the_methods_but_Hartree–Fock": {"spread_in_%_of_r²SCAN's_distance": 0.2, "against_ZBL": "all stop the atoms closer together"}}]}, "momentum_transfer_cross_section": {"about": "The classical scattering integral of 1 − cos θ over the impact area, at that energy in the centre-of-mass frame, by our own quadrature. A calculated curve counts only where it's positive, so the pair's attraction is left out. The nuclear stopping is the energy that the moving atom loses to one at rest, integrated over the impact area, and so is that area times half its loss in a head-on collision. It's for the elements' mean masses, and leaves out electronic stopping.", "values": [{"energy_eV": 100, "area_Å²": {"r²SCAN": 2.93, "LDA": 2.88, "PBE0": 2.93, "MP2": 2.88, "ZBL": 3.72, "Kr–C": 3.87, "Molière": 4.48}, "formulas'_errors_in_%_of_r²SCAN's_area": {"ZBL": 27.1, "Kr–C": 32.2, "Molière": 52.9}, "nuclear_stopping": {"Ca on Fe": {"energy_in_the_laboratory_eV": 172, "eV_Å²": {"r²SCAN": 245.0, "ZBL": 311.0}}, "Fe on Ca": {"energy_in_the_laboratory_eV": 239, "eV_Å²": {"r²SCAN": 341.0, "ZBL": 434.0}}}}, {"energy_eV": 300, "area_Å²": {"r²SCAN": 1.79, "LDA": 1.78, "PBE0": 1.79, "MP2": 1.79, "ZBL": 2.11, "Kr–C": 2.21, "Molière": 2.61}, "formulas'_errors_in_%_of_r²SCAN's_area": {"ZBL": 17.9, "Kr–C": 23.2, "Molière": 46.0}, "nuclear_stopping": {"Ca on Fe": {"energy_in_the_laboratory_eV": 515, "eV_Å²": {"r²SCAN": 449.0, "ZBL": 529.0}}, "Fe on Ca": {"energy_in_the_laboratory_eV": 718, "eV_Å²": {"r²SCAN": 626.0, "ZBL": 738.0}}}}, {"energy_eV": 1000, "area_Å²": {"r²SCAN": 0.977, "LDA": 0.973, "PBE0": 0.976, "MP2": 0.978, "ZBL": 1.03, "Kr–C": 1.08, "Molière": 1.25}, "formulas'_errors_in_%_of_r²SCAN's_area": {"ZBL": 5.3, "Kr–C": 10.2, "Molière": 28.5}, "nuclear_stopping": {"Ca on Fe": {"energy_in_the_laboratory_eV": 1718, "eV_Å²": {"r²SCAN": 816.0, "ZBL": 860.0}}, "Fe on Ca": {"energy_in_the_laboratory_eV": 2393, "eV_Å²": {"r²SCAN": 1140.0, "ZBL": 1200.0}}}}, {"energy_eV": 3000, "area_Å²": {"r²SCAN": 0.473, "LDA": 0.472, "PBE0": 0.473, "MP2": 0.474, "ZBL": 0.48, "Kr–C": 0.501, "Molière": 0.545}, "formulas'_errors_in_%_of_r²SCAN's_area": {"ZBL": 1.5, "Kr–C": 5.8, "Molière": 15.2}, "nuclear_stopping": {"Ca on Fe": {"energy_in_the_laboratory_eV": 5153, "eV_Å²": {"r²SCAN": 1190.0, "ZBL": 1200.0}}, "Fe on Ca": {"energy_in_the_laboratory_eV": 7180, "eV_Å²": {"r²SCAN": 1650.0, "ZBL": 1680.0}}}}]}, "electronic_states": {"about": "In r²SCAN. The screening is the energy as a share of the bare nuclei's repulsion. The spin is the excess of electrons with one spin over those with the other, or 2S. Where S² is well over S(S + 1), the determinant mixes several spin states, and its spin needn't be the true ground state's. Other methods' spins are given where their lowest configuration's differs. A dipole is positive if the second atom's end is. The next configuration's energy is over the lowest's, and is given only where one that was run lies within 1 eV. It has to differ in its numbers of σ, π, δ or φ electrons, or of doubly filled orbitals.", "values": [{"distance_Å": 0.2, "screening": 0.262, "electrons": "21 σ, 20 π, 5 δ", "spin": 2, "S²": 2.01, "highest_filled_level_eV": -3.73, "dipole_D": 1.54, "starts_tried": 15}, {"distance_Å": 0.25, "screening": 0.203, "electrons": "20 σ, 22 π, 4 δ", "spin": 2, "S²": 2.01, "highest_filled_level_eV": -3.18, "dipole_D": -3.41, "next_configuration_eV": 0.5, "starts_tried": 15}, {"distance_Å": 0.3, "screening": 0.157, "electrons": "20 σ, 22 π, 4 δ", "spin": 2, "S²": 2.01, "highest_filled_level_eV": -4.14, "dipole_D": -3.29, "starts_tried": 12}, {"distance_Å": 0.35, "screening": 0.123, "electrons": "20 σ, 22 π, 4 δ", "spin": 2, "S²": 2.01, "highest_filled_level_eV": -3.87, "dipole_D": -3.38, "starts_tried": 10}, {"distance_Å": 0.4, "screening": 0.0978, "electrons": "20 σ, 22 π, 4 δ", "spin": 2, "S²": 2.01, "highest_filled_level_eV": -3.6, "dipole_D": -3.45, "starts_tried": 13}, {"distance_Å": 0.45, "screening": 0.0798, "electrons": "20 σ, 22 π, 4 δ", "spin": 2, "S²": 2.01, "highest_filled_level_eV": -3.35, "dipole_D": -3.45, "next_configuration_eV": 0.64, "starts_tried": 14}, {"distance_Å": 0.5, "screening": 0.0661, "electrons": "21 σ, 21 π, 4 δ", "spin": 2, "S²": 2.01, "highest_filled_level_eV": -3.18, "dipole_D": -0.28, "next_configuration_eV": 0.14, "starts_tried": 18}, {"distance_Å": 0.6, "screening": 0.0425, "electrons": "22 σ, 20 π, 4 δ", "spin": 0, "S²": 0.0, "highest_filled_level_eV": -3.96, "dipole_D": -4.21, "starts_tried": 9}, {"distance_Å": 0.7, "screening": 0.0267, "electrons": "22 σ, 20 π, 4 δ", "spin": 0, "S²": 0.0, "highest_filled_level_eV": -3.89, "dipole_D": -3.51, "starts_tried": 7}, {"distance_Å": 0.8, "screening": 0.0173, "electrons": "22 σ, 20 π, 4 δ", "spin": 0, "S²": 0.0, "highest_filled_level_eV": -4.51, "dipole_D": -0.4, "starts_tried": 6}, {"distance_Å": 0.9, "screening": 0.0115, "electrons": "22 σ, 20 π, 4 δ", "spin": 0, "S²": 0.0, "highest_filled_level_eV": -6.15, "dipole_D": 1.43, "starts_tried": 5}, {"distance_Å": 1.0, "screening": 0.00782, "electrons": "22 σ, 20 π, 4 δ", "spin": 0, "S²": 0.0, "highest_filled_level_eV": -5.31, "dipole_D": 1.51, "starts_tried": 8}, {"distance_Å": 1.1, "screening": 0.00527, "electrons": "22 σ, 20 π, 4 δ", "spin": 0, "S²": 0.0, "highest_filled_level_eV": -3.95, "dipole_D": 1.02, "spin_in_other_methods": {"Hartree–Fock": 2}, "starts_tried": 11}, {"distance_Å": 1.2, "screening": 0.00346, "electrons": "22 σ, 20 π, 4 δ", "spin": 0, "S²": 0.0, "highest_filled_level_eV": -3.02, "dipole_D": 0.35, "spin_in_other_methods": {"Hartree–Fock": 2}, "starts_tried": 15}, {"distance_Å": 1.3, "screening": 0.00222, "electrons": "22 σ, 20 π, 4 δ", "spin": 0, "S²": 0.0, "highest_filled_level_eV": -2.4, "dipole_D": -0.38, "spin_in_other_methods": {"Hartree–Fock": 2}, "next_configuration_eV": 0.38, "starts_tried": 16}, {"distance_Å": 1.4, "screening": 0.00137, "electrons": "23 σ, 20 π, 3 δ", "spin": 2, "S²": 2.01, "highest_filled_level_eV": -2.96, "dipole_D": -4.5, "spin_in_other_methods": {"LDA": 0, "MP2": 0}, "next_configuration_eV": 0.26, "starts_tried": 16}, {"distance_Å": 1.5, "screening": 0.000784, "electrons": "23 σ, 20 π, 3 δ", "spin": 2, "S²": 2.03, "highest_filled_level_eV": -3.09, "dipole_D": -4.64, "spin_in_other_methods": {"Hartree–Fock": 4, "MP2": 0}, "next_configuration_eV": 0.79, "starts_tried": 16}, {"distance_Å": 1.6, "screening": 0.000431, "electrons": "23 σ, 20 π, 3 δ", "spin": 2, "S²": 2.05, "highest_filled_level_eV": -3.31, "dipole_D": -4.73, "spin_in_other_methods": {"Hartree–Fock": 4, "MP2": 0}, "starts_tried": 19}, {"distance_Å": 1.8, "screening": 0.000108, "electrons": "23 σ, 20 π, 3 δ", "spin": 2, "S²": 2.15, "highest_filled_level_eV": -2.92, "dipole_D": -4.74, "spin_in_other_methods": {"Hartree–Fock": 4, "MP2": 4}, "next_configuration_eV": 0.45, "starts_tried": 16}, {"distance_Å": 2.0, "screening": -2.03e-05, "electrons": "23 σ, 20 π, 3 δ", "spin": 2, "S²": 2.34, "highest_filled_level_eV": -2.47, "dipole_D": -4.35, "spin_in_other_methods": {"ωB97M-V": 4, "Hartree–Fock": 4, "MP2": 0, "CCSD(T)": 4}, "next_configuration_eV": 0.12, "starts_tried": 21}, {"distance_Å": 2.2, "screening": -0.000151, "electrons": "24 σ, 20 π, 2 δ", "spin": 4, "S²": 6.17, "highest_filled_level_eV": -3.22, "dipole_D": -0.34, "spin_in_other_methods": {"LDA": 2, "MP2": 0}, "next_configuration_eV": 0.14, "starts_tried": 26}]}, "convergence_with_the_basis": [{"distance_Å": 0.35, "r²SCAN_eV": {"double_zeta": 2663.3, "triple_zeta": 2627.6, "quadruple_zeta": 2625.5}, "triple_over_quadruple_in_%": 0.1}, {"distance_Å": 0.7, "r²SCAN_eV": {"double_zeta": 292.1, "triple_zeta": 285.3, "quadruple_zeta": 284.7}, "triple_over_quadruple_in_%": 0.2}, {"distance_Å": 1.1, "r²SCAN_eV": {"double_zeta": 37.74, "triple_zeta": 35.85, "quadruple_zeta": 35.71}, "triple_over_quadruple_in_%": 0.4}, {"distance_Å": 1.6, "r²SCAN_eV": {"double_zeta": 2.293, "triple_zeta": 2.016, "quadruple_zeta": 1.975}, "triple_over_quadruple_in_%": 2.1}], "against_VASP": {"about": "How close VASP's PAW files can come. These are other runs than those above: r²SCAN without spin and with Fermi smearing of 0.3 eV, for the pair and its atoms, so that both codes treat spin and occupations alike. The values are free energies. VASP had its PBE-made files, a cubic box of 11 Å and the stated cutoff. Its error is against PySCF with all electrons, and includes those of its frozen cores, its overlapping spheres, its cutoff and its box, and that of PySCF's basis. The box's reached 3.5% in tests with Cs, at 3 eV. VASP's error is given as a percentage only where the all-electron repulsion is over 3 eV. A null is a run that didn't converge or finish, as VASP's may not where its spheres overlap far.", "values": [{"distance_Å": 0.8, "all_electrons_eV": 159.0, "VASP_eV": {"Ca_pv and Fe at 400 eV": 136.9, "Ca_sv and Fe_pv at 400 eV": 245.8, "Ca_sv_GW and Fe_sv_GW at 900 eV": 238.0}, "error_in_%": {"Ca_pv and Fe at 400 eV": -13.9, "Ca_sv and Fe_pv at 400 eV": 54.6, "Ca_sv_GW and Fe_sv_GW at 900 eV": 49.6}}, {"distance_Å": 0.9, "all_electrons_eV": 93.19, "VASP_eV": {"Ca_pv and Fe at 400 eV": 80.6, "Ca_sv and Fe_pv at 400 eV": 145.1, "Ca_sv_GW and Fe_sv_GW at 900 eV": 136.8}, "error_in_%": {"Ca_pv and Fe at 400 eV": -13.5, "Ca_sv and Fe_pv at 400 eV": 55.7, "Ca_sv_GW and Fe_sv_GW at 900 eV": 46.8}}, {"distance_Å": 1.0, "all_electrons_eV": 55.75, "VASP_eV": {"Ca_pv and Fe at 400 eV": 47.28, "Ca_sv and Fe_pv at 400 eV": 90.12, "Ca_sv_GW and Fe_sv_GW at 900 eV": 76.58}, "error_in_%": {"Ca_pv and Fe at 400 eV": -15.2, "Ca_sv and Fe_pv at 400 eV": 61.7, "Ca_sv_GW and Fe_sv_GW at 900 eV": 37.4}}, {"distance_Å": 1.1, "all_electrons_eV": 33.04, "VASP_eV": {"Ca_pv and Fe at 400 eV": 28.05, "Ca_sv and Fe_pv at 400 eV": 54.85, "Ca_sv_GW and Fe_sv_GW at 900 eV": 41.94}, "error_in_%": {"Ca_pv and Fe at 400 eV": -15.1, "Ca_sv and Fe_pv at 400 eV": 66.0, "Ca_sv_GW and Fe_sv_GW at 900 eV": 26.9}}, {"distance_Å": 1.2, "all_electrons_eV": 18.74, "VASP_eV": {"Ca_pv and Fe at 400 eV": 16.44, "Ca_sv and Fe_pv at 400 eV": 30.88, "Ca_sv_GW and Fe_sv_GW at 900 eV": 22.25}, "error_in_%": {"Ca_pv and Fe at 400 eV": -12.3, "Ca_sv and Fe_pv at 400 eV": 64.8, "Ca_sv_GW and Fe_sv_GW at 900 eV": 18.7}}, {"distance_Å": 1.3, "all_electrons_eV": 9.789, "VASP_eV": {"Ca_pv and Fe at 400 eV": 9.023, "Ca_sv and Fe_pv at 400 eV": 15.96, "Ca_sv_GW and Fe_sv_GW at 900 eV": 11.04}, "error_in_%": {"Ca_pv and Fe at 400 eV": -7.8, "Ca_sv and Fe_pv at 400 eV": 63.0, "Ca_sv_GW and Fe_sv_GW at 900 eV": 12.7}}, {"distance_Å": 1.4, "all_electrons_eV": 4.382, "VASP_eV": {"Ca_pv and Fe at 400 eV": 4.461, "Ca_sv and Fe_pv at 400 eV": 7.423, "Ca_sv_GW and Fe_sv_GW at 900 eV": 4.738}, "error_in_%": {"Ca_pv and Fe at 400 eV": 1.8, "Ca_sv and Fe_pv at 400 eV": 69.4, "Ca_sv_GW and Fe_sv_GW at 900 eV": 8.1}}, {"distance_Å": 1.5, "all_electrons_eV": 1.281, "VASP_eV": {"Ca_pv and Fe at 400 eV": 1.74, "Ca_sv and Fe_pv at 400 eV": 2.84, "Ca_sv_GW and Fe_sv_GW at 900 eV": 1.339}}, {"distance_Å": 1.6, "all_electrons_eV": -0.392, "VASP_eV": {"Ca_pv and Fe at 400 eV": 0.155, "Ca_sv and Fe_pv at 400 eV": 0.478, "Ca_sv_GW and Fe_sv_GW at 900 eV": -0.407}}, {"distance_Å": 1.8, "all_electrons_eV": -1.649, "VASP_eV": {"Ca_pv and Fe at 400 eV": -1.237, "Ca_sv and Fe_pv at 400 eV": -1.319, "Ca_sv_GW and Fe_sv_GW at 900 eV": -1.668}}, {"distance_Å": 2.0, "all_electrons_eV": -1.978, "VASP_eV": {"Ca_pv and Fe at 400 eV": -1.726, "Ca_sv and Fe_pv at 400 eV": -1.85, "Ca_sv_GW and Fe_sv_GW at 900 eV": -1.993}}]}, "notes_on_the_results": {"doubts": ["At 1.8 Å a coupled-cluster amplitude is over 0.25, so one determinant describes the pair poorly, and MP2 and CCSD(T) are less sure there.", "At 1.1, 1.2, 1.3, 1.4, 1.5 Å MP2 is over 1.5 eV and over 10% from CCSD(T), so its second order isn't enough there."]}, "run_times": ["a free atom's levels in PySCF, in r²SCAN and then Hartree–Fock, to choose its frozen core, 2 runs (1 atoms): 3 to 9 s each on 16 vCPUs (AMD EPYC).", "all-electron runs of a free atom in PySCF: a search of its configurations in r²SCAN, and then LDA, PBE0, ωB97M-V, Hartree–Fock, MP2 and CCSD(T), 2 runs (1 atoms): 32 to 110 s each on 16 vCPUs (AMD EPYC, Intel Xeon).", "all-electron runs of the pair at each distance in PySCF: a search of its configurations in r²SCAN, and then LDA, PBE0, ωB97M-V, Hartree–Fock, MP2 and CCSD(T) (2 atoms): 2,589 s on 32 vCPUs (AMD EPYC).", "a search of the pair's configurations, in all-electron Hartree–Fock in PySCF (2 atoms): 1,190 s on 16 vCPUs (AMD EPYC).", "all-electron runs of a free atom in PySCF, from each high-spin filling of its s and d orbitals: r²SCAN, LDA, PBE0, ωB97M-V, Hartree–Fock, MP2 and CCSD(T) (1 atoms): 98 s on 16 vCPUs (AMD EPYC).", "all-electron r²SCAN single points without spin in PySCF, of the pair and its atoms (2 atoms): 155 s on 16 vCPUs (Intel Xeon)."]}